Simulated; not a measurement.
{"formula": "MoTeSe", "space_group": "P-3m1", "property": "spin–orbit splittings at the band edges", "method": {"name": "r²SCAN with spin–orbit coupling", "program": "dft", "known_error": "In our tests on 11 semiconductors with no atom heavier than tellurium, r²SCAN's split-off energies were typically 5% under the measured ones (in Carrier and Wei, arXiv:cond-mat/0403409), while its gaps are usually too narrow, and its spin splittings have had only one test against measurement (Sakano et al., arXiv:1205.3005)."}, "notes": ["The bands, and so the gap, were made self-consistent with spin–orbit coupling, with no atom moved.", "The crystal has an inversion, which with time reversal keeps every level twofold, so no band's spins are split.", "Coordinates of k are in the reciprocal axes of the conventional cell.", "The remaining notes are on the crystal's structure and ground state.", "Without spin–orbit coupling, a narrow gap in r²SCAN+rVV10 of a compound of Sb, Te, Hg or Tl can be too wide as well as too narrow."], "structure": {"cell": {"a": 3.422, "c": 13.659}, "sites": [["Mo", "2d", "1/3", "2/3", 0.2341], ["Te", "2d", "1/3", "2/3", 0.6303], ["Se", "2d", "1/3", "2/3", 0.8834]], "relaxed_in": "r²SCAN+rVV10", "starting_structure": "a calculated one from the Materials Project"}, "values": {"r²SCAN_gap_without_the_coupling_eV": 0.61, "r²SCAN_gap_with_the_coupling_eV": 0.61, "valence_top_at": "Γ", "conduction_bottom_at": "near k = (0.2, 0.2, 0)", "valence_spin_splitting_meV": 0, "valence_spin_splitting_coefficient_α_eV_Å": 0, "conduction_spin_splitting_meV": 0, "conduction_spin_splitting_coefficient_α_eV_Å": 0}, "ground_state": {"method": "r²SCAN+rVV10", "program": "dft", "energy_above_hull_meV_per_atom": 29, "magnetic_order": "none"}, "notes_on_the_results": {"notes": ["Without the coupling, neither edge is a threefold level that lies clear of the other bands, so no split-off energy is given."]}, "run_times": {"this_property": ["r²SCAN single point, 2 runs (6 atoms): 3 s (98 k-points) and 11 s (288 k-points) on 4 vCPUs (Intel Xeon).", "r²SCAN single point with band energies, 3 runs (6 atoms, 225 k-points): from 7 s (bands at 21 k-points) to 14 s (bands at 116 k-points) on 4 vCPUs (Intel Xeon 6975P-C), summing to 29 s.", "r²SCAN+SOC single point with band energies (6 atoms, 144 k-points, with a search for the band edges over many further k-points): 9 s on 16 vCPUs (AMD EPYC).", "Together these used 5.3 vCPU-minutes."]}}